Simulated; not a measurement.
{"formula": "Nb7Ru", "space_group": "I4/mmm", "property": "orbital make-up of the electronic states", "method": {"name": "r²SCAN, with Löwdin's projections of the states", "program": "our DFT code", "known_error": "In our tests on 61 crystals, our DFT code and VASP agreed within 0.05 eV on a centre and 1 point on a share nine times in ten, but another choice of orbitals often changes a share by 10 to 60% of itself, and typically moves a centre by 0.1 eV, or by 0.3 for an early metal's d and 0.7 for a metal's p."}, "notes": ["Our DFT code projects the states on free atoms' orbitals, made orthogonal by Löwdin's method, and our own script averages over energy, so counts and shares are approximate.", "A shell's centre is the mean energy of the middle 80% of its filled states, over all its element's atoms, and its marks are the means around their 10% and 90% points. Its count includes its share of the bonds, so a formally empty shell has one too.", "Energies are from the Fermi level, and states are counted down to −12 eV, or −17 for Nb 4d. A shell may have gaps between its marks, so its centre is a mean and needn't be a level. Weight in a distant band can pull a mark far out, and the centre too.", "Densities of states are of both spins, and are converged to about 5%, except beside narrow peaks and in dips. Those at the Fermi level are averaged over about 0.1 eV, so beside a steep edge they take in its tail.", "The rest of the states lies in shells that aren't named, such as most elements' outer s, or in no orbital, as between the atoms. Most metals' empty p shells aren't projected on, so their neighbours' counts and shares take in part of that weight."], "structure": {"cell": {"a": 4.6, "c": 13.104}, "sites": [["Nb", "2a", 0, 0, 0], ["Nb", "4e", 0, 0, 0.2469], ["Nb", "8g", 0, 0.5, 0.1221], ["Ru", "2b", 0, 0, 0.5]], "relaxed_in": "r²SCAN", "starting_structure": "a calculated one from the Alexandria database"}, "values": {"filled_shells": {"Nb 4d": {"electrons_per_atom": 4.2, "centre_eV": -1.86, "lower_mark_eV": -3.6, "upper_mark_eV": -0.4}, "Ru 4d": {"electrons_per_atom": 7.2, "centre_eV": -2.69, "lower_mark_eV": -3.8, "upper_mark_eV": -1.0}}, "states_at_the_fermi_level_per_eV_per_atom": 0.77, "mean_states_per_eV_per_atom_in_ranges_from_the_fermi_level": {"−1.5 to 0 eV": 1.24, "−0.3 to 0 eV": 0.97, "0 to 0.3 eV": 0.65, "0 to 1.5 eV": 0.67}, "shares_at_the_fermi_level_percent": {"Nb 4d": 78, "Ru 4d": 5, "the rest": 17}, "states_at_the_fermi_level_per_eV_per_atom_of_its_element": {"Nb 4d": 0.69, "Ru 4d": 0.31}}, "ground_state": {"method": "r²SCAN", "program": "our DFT code", "energy_above_hull_meV_per_atom": 0, "magnetic_order": "none"}, "notes_on_the_results": {"notes": ["Within 1.5 eV of the Fermi level the density of states, per eV and atom and averaged over about 0.1 eV, is highest (1.73) at −0.60 eV. Within 1.5 eV of the Fermi level it is lowest (0.55) at +0.65 eV."]}, "run_times": {"this_property": ["Our DFT code, r²SCAN single point with density of states (8 atoms, 8×8×8 k-mesh, 15×15×15 k-mesh for the density of states): 17 s on 16 vCPUs (Intel Xeon)."]}}